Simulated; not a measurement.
{"material": "LuNi4B", "structure_type": "space group P6/mmm", "space_group": "P6/mmm (191)", "method": "Plane-wave PAW DFT, on a perfect, fully ordered crystal. r²SCAN, PBEsol and RPBE each relaxed it at 0 K within its space group, and searched its primitive cell for a lower electronic or magnetic state. Each keeps its own lattice. The main method is r²SCAN, whose lattice and moments any further method takes, with no such search. Spin–orbit coupling is left out unless it's named. Each film or square line is a flawless single crystal at 295 K, with the bulk's bands, and with walls that are assumed to scatter every electron diffusely. Grain boundaries, liners, surface states and confinement are left out, so the narrowest widths only show that model's limit. It's solved in the relaxation-time approximation, in which each state takes the transport time of the nearest patch of the Fermi surface in the bulk's full Boltzmann solution for scattering by phonons. A mean is over 192 evenly spread orientations, as for long grains in series.", "lab_check": "This model passed its lab check on elemental metals' films. With diffuse faces the main method differed from 16 measured rises in resistivity of thin single-crystal films, of 6 elemental metals and nearly all from one laboratory, by 39% on average (12 too low), where our limit for passing is 50%, and gave about half of the one magnet's. It differed from 12 less certain values by a factor of 1.5 on average. An earlier study of this model missed a stricter limit on more films. Lines are unchecked. No compound has a firm check.", "conventional_cell_by_method": {"r²SCAN": {"a_A": 4.8844, "c_A": 6.8639}, "PBEsol": {"a_A": 4.8594, "c_A": 6.8579}, "RPBE": {"a_A": 4.9858, "c_A": 6.9951}}, "primitive_cell_in_r²SCAN": {"vectors_A": [[4.8844, 0.0, 0.0], [-2.4422, 4.23, 0.0], [0.0, 0.0, 6.8639]], "fractional_sites": [["Lu", 0.0, 0.0, 0.0], ["Lu", 0.0, 0.0, 0.5], ["Ni", 0.3333, 0.6667, 0.0], ["Ni", 0.6667, 0.3333, 0.0], ["Ni", 0.5, 0.0, 0.2907], ["Ni", 0.0, 0.5, 0.2907], ["Ni", 0.5, 0.5, 0.2907], ["Ni", 0.0, 0.5, 0.7093], ["Ni", 0.5, 0.0, 0.7093], ["Ni", 0.5, 0.5, 0.7093], ["B", 0.3333, 0.6667, 0.5], ["B", 0.6667, 0.3333, 0.5]]}, "largest_difference_from_a_fuller_solution_on_the_Cartesian_axes_at_5_to_20_nm_percent": {"r²SCAN": 0.3, "PBEsol": 0.5, "RPBE": 0.5, "r²SCAN with spin–orbit coupling": 0.7}, "widths_nm": [2, 3, 4, 5, 7, 10, 15, 20, 30, 50], "mean_resistivity_uohm_cm": {"r²SCAN": {"bulk": 20.8, "film": [64.5, 51.3, 44.3, 39.9, 34.6, 30.5, 27.2, 25.5, 23.9, 22.6], "line": [115.0, 84.0, 68.4, 59.0, 48.1, 39.8, 33.3, 30.0, 26.8, 24.3]}, "PBEsol": {"bulk": 20.7, "film": [63.4, 50.5, 43.7, 39.3, 34.2, 30.2, 26.9, 25.3, 23.7, 22.4], "line": [112.0, 82.5, 67.3, 58.0, 47.3, 39.2, 32.8, 29.7, 26.5, 24.1]}, "RPBE": {"bulk": 21.5, "film": [67.2, 53.5, 46.1, 41.5, 36.0, 31.7, 28.2, 26.4, 24.7, 23.3], "line": [120.0, 87.9, 71.6, 61.6, 50.1, 41.4, 34.6, 31.1, 27.7, 25.1]}, "r²SCAN with spin–orbit coupling": {"bulk": 21.6, "film": [66.4, 52.9, 45.7, 41.2, 35.8, 31.6, 28.2, 26.4, 24.7, 23.4], "line": [118.0, 86.3, 70.3, 60.7, 49.5, 41.0, 34.4, 31.0, 27.7, 25.2]}}, "least_and_most_of_the_orientations_tried_in_r²SCAN_uohm_cm": {"film": {"5 nm": [14.3, 52.3], "10 nm": [12.1, 39.4], "20 nm": [11.0, 32.6]}, "line": {"5 nm": [18.3, 72.0], "10 nm": [14.1, 48.9], "20 nm": [12.0, 37.1]}}, "by_top_face_in_r²SCAN_uohm_cm": {"(0001), with the current along [11-20]": {"film": {"5 nm": 40.9, "10 nm": 33.9, "20 nm": 30.1}, "line": {"5 nm": 61.0, "10 nm": 44.1, "20 nm": 35.2}}, "(0001), with the current at right angles to [11-20]": {"film": {"5 nm": 40.9, "10 nm": 33.9, "20 nm": 30.1}, "line": {"5 nm": 71.6, "10 nm": 48.6, "20 nm": 36.9}}, "(10-10), with the current along [-12-10]": {"film": {"5 nm": 44.0, "10 nm": 35.7, "20 nm": 31.1}, "line": {"5 nm": 61.0, "10 nm": 44.1, "20 nm": 35.2}}, "(10-10), with the current at right angles to [-12-10]": {"film": {"5 nm": 14.3, "10 nm": 12.1, "20 nm": 11.0}, "line": {"5 nm": 18.3, "10 nm": 14.1, "20 nm": 12.0}}, "(11-20), with the current along [0001]": {"film": {"5 nm": 14.3, "10 nm": 12.1, "20 nm": 11.0}, "line": {"5 nm": 18.3, "10 nm": 14.1, "20 nm": 12.0}}, "(11-20), with the current at right angles to [0001]": {"film": {"5 nm": 51.3, "10 nm": 39.3, "20 nm": 32.6}, "line": {"5 nm": 71.6, "10 nm": 48.6, "20 nm": 36.9}}, "(10-11), with the current along [-12-10]": {"film": {"5 nm": 45.5, "10 nm": 36.4, "20 nm": 31.3}, "line": {"5 nm": 61.2, "10 nm": 44.3, "20 nm": 35.4}}, "(10-11), with the current at right angles to [-12-10]": {"film": {"5 nm": 32.8, "10 nm": 23.7, "20 nm": 18.9}, "line": {"5 nm": 41.4, "10 nm": 27.8, "20 nm": 20.9}}}, "mean_resistivity_of_a_10_nm_line": {"range_across_methods_as_percent_of_their_mean": 5.5, "over_copper's_in_the_same_functional": {"r²SCAN": 4.9, "PBEsol": 4.88, "RPBE": 4.77, "r²SCAN with spin–orbit coupling": 5.05}}, "mean_resistivity_of_a_5_nm_line": {"range_across_methods_as_percent_of_their_mean": 6.1, "over_copper's_in_the_same_functional": {"r²SCAN": 4.07, "PBEsol": 4.04, "RPBE": 3.99, "r²SCAN with spin–orbit coupling": 4.18}}, "run_times": ["r²SCAN relaxation of the crystal, with a search for lower electronic states, in the DFT code (12 atoms): 290 s on 32 vCPUs (AMD EPYC 9755).", "PBEsol relaxation of the crystal, with a search for lower electronic states, in the DFT code (12 atoms): 77 s on 32 vCPUs (Intel Xeon).", "RPBE relaxation of the crystal, with a search for lower electronic states, in the DFT code (12 atoms): 111 s on 32 vCPUs (AMD EPYC 9755).", "r²SCAN phonons and phonon-limited resistivity, in the DFT code (12 atoms): 238 s on one H100.", "PBEsol phonons and phonon-limited resistivity, in the DFT code (12 atoms): 4,261 s on 32 vCPUs (Intel Xeon).", "RPBE phonons and phonon-limited resistivity, in the DFT code (12 atoms): 219 s on one H100.", "r²SCAN with spin–orbit coupling phonons and phonon-limited resistivity, in the DFT code (12 atoms): 29,807 s on 32 vCPUs (Intel Xeon)."]}